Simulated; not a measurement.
{"material": "amorphous Al₂Zr₂O₇ on 4H-SiC", "family": "amorphous insulators on GaN and silicon carbide", "design": {"channel": "4H-SiC", "host": "Al", "guest": "Zr", "share": 0.5, "nitrogen": 0}, "what": "one periodic stack of amorphous Al₂Zr₂O₇ and 4H-SiC(0001), with two interfaces", "formula": "Al18Zr18C120H24O75Si120", "method": "Quenched from the melt with the learned potential PET-MAD, and partly relaxed in r²SCAN with the channel's inner planes held. The barriers use this stack's line-up, HSE06 edges for the channel, and dielectric-dependent PBE0 edges for the vibrating glass. The channel is two mirrored halves, whose backs are capped with hydrogen and face each other across a gap.", "check_against_measurements": {"summary": "Barriers for holes were compared with 18 photoemission values from three groups, mostly of simple oxides on GaN. A change of insulator within one group's values was 0.63 eV off, against 1.03 eV for predicting no change, but among the metal oxides alone it was hardly better than predicting no change. Barriers for electrons failed the same check (1.6 eV off, no better than no change), and oxynitrides, the interface's own dipole and the other properties are unchecked.", "properties": {"barrier for holes": {"bar": "missed, with an error in a change of 0.63 eV, where 0.5 was allowed and predicting no change gives 1.03", "least_change_taken_as_resolved": "0.65 eV"}}, "failed": {"barrier for electrons": "an error in a change of 1.63 eV, against a bar of 0.50 and 1.60 for predicting no change"}}, "known_limit": "Against 12 measured cases on GaN and SiC, ten of this method's conduction edges were within about 0.8 eV, as often high as low. MgO's was about 3 eV too low, and that of an oxide of Al and Ti 1.5 eV too high. So a change in the barrier for electrons between insulators was no better than predicting none.", "caveats": ["By our own rule, a cell is partly crystallised if its cations' strongest Bragg peak is over half a perfect crystal's. Glassy ones have 0.15 to 0.4 of it, and some lie between.", "The hybrid's gaps of these glasses can miss those of real films by about 2 eV either way. Silica's is 9.9 eV against a measured 8.9 (Afanas'ev and Stesmans, 2000), and MgO's barriers on GaN are 2.3 eV for holes and 0.1 for electrons, against a measured 1.2 and 2.8 (Supardan and colleagues, 2019)."], "against_photoemission": "This very pair wasn't compared. In the check's Al₂O₃ on 4H-SiC, the insulator's conduction edge over the channel's valence edge is 0.82 eV below one group's measured value, and the barrier for holes is 0.71 eV above one group's measured value. In the check's Al₂Hf₂O₇ on 4H-SiC, the insulator's conduction edge over the channel's valence edge is 0.24 eV below one group's measured value, and the barrier for holes is 1.01 eV above one group's measured value. This design may miss by another amount.", "quench_ps": 13.8, "partly_crystallised": false, "strongest_bragg_peak_of_the_cations": 0.191, "barriers_ev": {"electrons": 0.56, "holes": 2.637}, "r2scan_gap_at_one_k_point_ev": 2.39, "largest_force_left_ev_angstrom": 0.094, "structure_from_learned_potential": {"lattice_angstrom": [[9.228, 5.328, 0.0], [-9.228, 5.328, 0.0], [0.0, 0.0, 43.432]], "sites_fractional": [["Si", 0.0002, 0.4998, 0.6313], ["Si", 0.1654, 0.8359, 0.6311], ["Si", 0.0021, 0.0041, 0.6317], ["Si", 0.1696, 0.3334, 0.6314], ["Si", 0.3289, 0.6677, 0.6318], ["Si", 0.3338, 0.1697, 0.6297], ["Si", 0.5033, 0.5057, 0.6313], ["Si", 0.6721, 0.8402, 0.6323], ["Si", 0.4981, 0.0008, 0.6307], ["Si", 0.6657, 0.3329, 0.6321], ["Si", 0.8357, 0.6681, 0.6313], ["Si", 0.8335, 0.1665, 0.6316], ["C", 0.1656, 0.6684, 0.6164], ["C", 0.3323, 0.0012, 0.6161], ["C", 0.167, 0.1683, 0.6158], ["C", 0.3346, 0.503, 0.6173], ["C", 0.5002, 0.8331, 0.6181], ["C", 0.5021, 0.3382, 0.6169], ["C", 0.6691, 0.671, 0.6173], ["C", 0.8353, 0.0019, 0.6164], ["C", 0.6666, 0.1678, 0.6167], ["C", 0.8329, 0.4996, 0.6173], ["C", 0.9997, 0.8359, 0.6169], ["C", 0.0021, 0.3341, 0.6174], ["Si", 0.1665, 0.667, 0.5731], ["Si", 0.3329, 1.0, 0.573], ["Si", 0.1662, 0.1668, 0.5729], ["Si", 0.3335, 0.5005, 0.5734], ["Si", 0.5001, 0.8331, 0.5737], ["Si", 0.5006, 0.3345, 0.5732], ["Si", 0.6671, 0.6677, 0.5734], ["Si", 0.8336, 0.0001, 0.5732], ["Si", 0.6667, 0.167, 0.5733], ["Si", 0.8331, 0.4996, 0.5735], ["Si", 0.9998, 0.8339, 0.5733], ["Si", 0.0003, 0.3333, 0.5735], ["C", 0.1667, 0.5, 0.5586], ["C", 0.3333, 0.8333, 0.5586], ["C", 0.1667, 1.0, 0.5586], ["C", 0.3333, 0.3333, 0.5586], ["C", 0.5, 0.6667, 0.5586], ["C", 0.5, 0.1667, 0.5586], ["C", 0.6667, 0.5, 0.5586], ["C", 0.8333, 0.8333, 0.5586], ["C", 0.6667, 1.0, 0.5586], ["C", 0.8333, 0.3333, 0.5586], ["C", 0.0, 0.6667, 0.5586], ["C", 0.0, 0.1667, 0.5586], ["Si", 0.1667, 0.5, 0.515], ["Si", 0.3333, 0.8333, 0.515], ["Si", 0.1667, 1.0, 0.515], ["Si", 0.3333, 0.3333, 0.515], ["Si", 0.5, 0.6667, 0.515], ["Si", 0.5, 0.1667, 0.515], ["Si", 0.6667, 0.5, 0.515], ["Si", 0.8333, 0.8333, 0.515], ["Si", 0.6667, 1.0, 0.515], ["Si", 0.8333, 0.3333, 0.515], ["Si", 0.0, 0.6667, 0.515], ["Si", 0.0, 0.1667, 0.515], ["C", 0.1667, 0.6667, 0.5005], ["C", 0.3333, 0.0, 0.5005], ["C", 0.1667, 0.1667, 0.5005], ["C", 0.3333, 0.5, 0.5005], ["C", 0.5, 0.8333, 0.5005], ["C", 0.5, 0.3333, 0.5005], ["C", 0.6667, 0.6667, 0.5005], ["C", 0.8333, 0.0, 0.5005], ["C", 0.6667, 0.1667, 0.5005], ["C", 0.8333, 0.5, 0.5005], ["C", 0.0, 0.8333, 0.5005], ["C", 0.0, 0.3333, 0.5005], ["Si", 0.1667, 0.6667, 0.457], ["Si", 0.3333, 0.0, 0.457], ["Si", 0.1667, 0.1667, 0.457], ["Si", 0.3333, 0.5, 0.457], ["Si", 0.5, 0.8333, 0.457], ["Si", 0.5, 0.3333, 0.457], ["Si", 0.6667, 0.6667, 0.457], ["Si", 0.8333, 0.0, 0.457], ["Si", 0.6667, 0.1667, 0.457], ["Si", 0.8333, 0.5, 0.457], ["Si", 0.0, 0.8333, 0.457], ["Si", 0.0, 0.3333, 0.457], ["C", 1.0, 0.5, 0.4427], ["C", 0.1667, 0.8333, 0.4427], ["C", 0.0, 0.0, 0.4427], ["C", 0.1667, 0.3333, 0.4427], ["C", 0.3333, 0.6667, 0.4427], ["C", 0.3333, 0.1667, 0.4427], ["C", 0.5, 0.5, 0.4427], ["C", 0.6667, 0.8333, 0.4427], ["C", 0.5, 1.0, 0.4427], ["C", 0.6667, 0.3333, 0.4427], ["C", 0.8333, 0.6667, 0.4427], ["C", 0.8333, 0.1667, 0.4427], ["Si", 1.0, 0.5, 0.3991], ["Si", 0.1667, 0.8333, 0.3991], ["Si", 0.0, 0.0, 0.3991], ["Si", 0.1667, 0.3333, 0.3991], ["Si", 0.3333, 0.6667, 0.3991], ["Si", 0.3333, 0.1667, 0.3991], ["Si", 0.5, 0.5, 0.3991], ["Si", 0.6667, 0.8333, 0.3991], ["Si", 0.5, 1.0, 0.3991], ["Si", 0.6667, 0.3333, 0.3991], ["Si", 0.8333, 0.6667, 0.3991], ["Si", 0.8333, 0.1667, 0.3991], ["C", 0.1667, 0.6667, 0.3846], ["C", 0.3333, 0.0, 0.3846], ["C", 0.1667, 0.1667, 0.3846], ["C", 0.3333, 0.5, 0.3846], ["C", 0.5, 0.8333, 0.3846], ["C", 0.5, 0.3333, 0.3846], ["C", 0.6667, 0.6667, 0.3846], ["C", 0.8333, 0.0, 0.3846], ["C", 0.6667, 0.1667, 0.3846], ["C", 0.8333, 0.5, 0.3846], ["C", 0.0, 0.8333, 0.3846], ["C", 0.0, 0.3333, 0.3846], ["H", 0.1667, 0.6667, 0.3599], ["H", 0.3333, 0.0, 0.3599], ["H", 0.1667, 0.1667, 0.3599], ["H", 0.3333, 0.5, 0.3599], ["H", 0.5, 0.8333, 0.3599], ["H", 0.5, 0.3333, 0.3599], ["H", 0.6667, 0.6667, 0.3599], ["H", 0.8333, 0.0, 0.3599], ["H", 0.6667, 0.1667, 0.3599], ["H", 0.8333, 0.5, 0.3599], ["H", 0.0, 0.8333, 0.3599], ["H", 0.0, 0.3333, 0.3599], ["Si", 0.9994, 0.5021, 0.0015], ["Si", 0.1628, 0.8344, 0.9997], ["Si", 0.0007, 0.0066, 1.0], ["Si", 0.1655, 0.3363, 0.0003], ["Si", 0.332, 0.6672, 0.0003], ["Si", 0.3322, 0.1715, 0.9989], ["Si", 0.5065, 0.5033, 0.9986], ["Si", 0.6671, 0.8294, 0.9994], ["Si", 0.496, 0.9964, 0.0011], ["Si", 0.6709, 0.3372, 0.0006], ["Si", 0.836, 0.6666, 0.0008], ["Si", 0.8266, 0.1643, 0.9978], ["C", 0.1672, 0.6691, 0.0148], ["C", 0.3313, 0.0026, 0.0134], ["C", 0.1682, 0.1711, 0.0146], ["C", 0.336, 0.5017, 0.0133], ["C", 0.4997, 0.8317, 0.0144], ["C", 0.5009, 0.3347, 0.0135], ["C", 0.6683, 0.6658, 0.015], ["C", 0.831, 0.001, 0.0135], ["C", 0.6635, 0.166, 0.0141], ["C", 0.8342, 0.501, 0.0159], ["C", 0.9992, 0.8373, 0.0143], ["C", 0.996, 0.3312, 0.0137], ["Si", 0.1669, 0.6673, 0.0581], ["Si", 0.3329, 0.0008, 0.0576], ["Si", 0.1672, 0.1675, 0.058], ["Si", 0.3343, 0.5004, 0.0576], ["Si", 0.5, 0.8328, 0.058], ["Si", 0.5, 0.3337, 0.0576], ["Si", 0.6668, 0.6663, 0.058], ["Si", 0.8328, 0.0003, 0.0574], ["Si", 0.6664, 0.1665, 0.0578], ["Si", 0.8333, 0.5002, 0.0586], ["Si", 0.9997, 0.8341, 0.0578], ["Si", 0.9988, 0.3322, 0.0576], ["C", 0.1667, 0.5, 0.0723], ["C", 0.3333, 0.8333, 0.0723], ["C", 0.1667, 1.0, 0.0723], ["C", 0.3333, 0.3333, 0.0723], ["C", 0.5, 0.6667, 0.0723], ["C", 0.5, 0.1667, 0.0723], ["C", 0.6667, 0.5, 0.0723], ["C", 0.8333, 0.8333, 0.0723], ["C", 0.6667, 1.0, 0.0723], ["C", 0.8333, 0.3333, 0.0723], ["C", 0.0, 0.6667, 0.0723], ["C", 0.0, 0.1667, 0.0723], ["Si", 0.1667, 0.5, 0.1159], ["Si", 0.3333, 0.8333, 0.1159], ["Si", 0.1667, 1.0, 0.1159], ["Si", 0.3333, 0.3333, 0.1159], ["Si", 0.5, 0.6667, 0.1159], ["Si", 0.5, 0.1667, 0.1159], ["Si", 0.6667, 0.5, 0.1159], ["Si", 0.8333, 0.8333, 0.1159], ["Si", 0.6667, 1.0, 0.1159], ["Si", 0.8333, 0.3333, 0.1159], ["Si", 0.0, 0.6667, 0.1159], ["Si", 0.0, 0.1667, 0.1159], ["C", 0.1667, 0.6667, 0.1305], ["C", 0.3333, 0.0, 0.1305], ["C", 0.1667, 0.1667, 0.1305], ["C", 0.3333, 0.5, 0.1305], ["C", 0.5, 0.8333, 0.1305], ["C", 0.5, 0.3333, 0.1305], ["C", 0.6667, 0.6667, 0.1305], ["C", 0.8333, 0.0, 0.1305], ["C", 0.6667, 0.1667, 0.1305], ["C", 0.8333, 0.5, 0.1305], ["C", 0.0, 0.8333, 0.1305], ["C", 0.0, 0.3333, 0.1305], ["Si", 0.1667, 0.6667, 0.1739], ["Si", 0.3333, 0.0, 0.1739], ["Si", 0.1667, 0.1667, 0.1739], ["Si", 0.3333, 0.5, 0.1739], ["Si", 0.5, 0.8333, 0.1739], ["Si", 0.5, 0.3333, 0.1739], ["Si", 0.6667, 0.6667, 0.1739], ["Si", 0.8333, 0.0, 0.1739], ["Si", 0.6667, 0.1667, 0.1739], ["Si", 0.8333, 0.5, 0.1739], ["Si", 0.0, 0.8333, 0.1739], ["Si", 0.0, 0.3333, 0.1739], ["C", 1.0, 0.5, 0.1883], ["C", 0.1667, 0.8333, 0.1883], ["C", 0.0, 0.0, 0.1883], ["C", 0.1667, 0.3333, 0.1883], ["C", 0.3333, 0.6667, 0.1883], ["C", 0.3333, 0.1667, 0.1883], ["C", 0.5, 0.5, 0.1883], ["C", 0.6667, 0.8333, 0.1883], ["C", 0.5, 1.0, 0.1883], ["C", 0.6667, 0.3333, 0.1883], ["C", 0.8333, 0.6667, 0.1883], ["C", 0.8333, 0.1667, 0.1883], ["Si", 1.0, 0.5, 0.2319], ["Si", 0.1667, 0.8333, 0.2319], ["Si", 0.0, 0.0, 0.2319], ["Si", 0.1667, 0.3333, 0.2319], ["Si", 0.3333, 0.6667, 0.2319], ["Si", 0.3333, 0.1667, 0.2319], ["Si", 0.5, 0.5, 0.2319], ["Si", 0.6667, 0.8333, 0.2319], ["Si", 0.5, 1.0, 0.2319], ["Si", 0.6667, 0.3333, 0.2319], ["Si", 0.8333, 0.6667, 0.2319], ["Si", 0.8333, 0.1667, 0.2319], ["C", 0.1667, 0.6667, 0.2464], ["C", 0.3333, 0.0, 0.2464], ["C", 0.1667, 0.1667, 0.2464], ["C", 0.3333, 0.5, 0.2464], ["C", 0.5, 0.8333, 0.2464], ["C", 0.5, 0.3333, 0.2464], ["C", 0.6667, 0.6667, 0.2464], ["C", 0.8333, 0.0, 0.2464], ["C", 0.6667, 0.1667, 0.2464], ["C", 0.8333, 0.5, 0.2464], ["C", 0.0, 0.8333, 0.2464], ["C", 0.0, 0.3333, 0.2464], ["H", 0.1667, 0.6667, 0.271], ["H", 0.3333, 0.0, 0.271], ["H", 0.1667, 0.1667, 0.271], ["H", 0.3333, 0.5, 0.271], ["H", 0.5, 0.8333, 0.271], ["H", 0.5, 0.3333, 0.271], ["H", 0.6667, 0.6667, 0.271], ["H", 0.8333, 0.0, 0.271], ["H", 0.6667, 0.1667, 0.271], ["H", 0.8333, 0.5, 0.271], ["H", 0.0, 0.8333, 0.271], ["H", 0.0, 0.3333, 0.271], ["O", 0.598, 0.1918, 0.9153], ["Zr", 0.1665, 0.0622, 0.8168], ["O", 0.8298, 0.1558, 0.6683], ["O", 0.5284, 0.6123, 0.8942], ["Zr", 0.1102, 0.6675, 0.6978], ["O", 0.0892, 0.9926, 0.7384], ["O", 0.3327, 0.1917, 0.9601], ["O", 0.2554, 0.3415, 0.7269], ["O", 0.2071, 0.5648, 0.7299], ["O", 0.086, 0.9809, 0.9075], ["O", 0.8762, 0.4156, 0.8756], ["Zr", 0.7892, 0.4743, 0.7563], ["O", 0.0597, 0.1617, 0.7838], ["O", 0.1353, 0.6812, 0.8376], ["Zr", 0.5407, 0.7931, 0.8749], ["Zr", 0.0876, 0.3485, 0.7527], ["O", 0.9609, 0.6027, 0.7308], ["O", 0.2253, 0.2673, 0.8348], ["O", 0.5117, 0.5284, 0.6702], ["Al", 0.7959, 0.0273, 0.6971], ["O", 0.2728, 0.8453, 0.7296], ["O", 0.8843, 0.5334, 0.7993], ["O", 0.0184, 0.8428, 0.8032], ["Al", 0.703, 0.6834, 0.9428], ["O", 0.3511, 0.1248, 0.7193], ["O", 0.334, 0.175, 0.667], ["Al", 0.2486, 0.9865, 0.7453], ["Al", 0.0795, 0.3003, 0.8214], ["O", 0.3121, 0.9235, 0.9143], ["O", 0.8002, 0.1557, 0.9601], ["Zr", 0.5367, 0.1551, 0.6983], ["O", 0.6207, 0.1917, 0.849], ["Al", 0.8553, 0.8032, 0.8289], ["Zr", 0.5167, 0.3261, 0.9315], ["O", 0.8825, 0.3172, 0.7554], ["Al", 0.6428, 0.0793, 0.9377], ["O", 0.7255, 0.7407, 0.7992], ["O", 0.8325, 0.6472, 0.8515], ["O", 0.4885, 0.0007, 0.668], ["Al", 0.1284, 0.8559, 0.9244], ["O", 0.1566, 0.8335, 0.9628], ["Zr", 0.1356, 0.1707, 0.929], ["O", 0.6167, 0.2673, 0.7426], ["Zr", 0.6476, 0.7756, 0.763], ["O", 0.9579, 0.1335, 0.8974], ["O", 0.33, 0.077, 0.7809], ["Zr", 0.1784, 0.1519, 0.6991], ["O", 0.5848, 0.9126, 0.8309], ["O", 0.8313, 0.6664, 0.6691], ["O", 0.3017, 0.6594, 0.9078], ["Al", 0.3856, 0.8227, 0.9339], ["O", 0.8863, 0.2033, 0.8368], ["O", 0.1666, 0.3473, 0.9622], ["O", 0.511, 0.663, 0.7226], ["Zr", 0.3632, 0.4227, 0.8672], ["Al", 0.9537, 0.2896, 0.8779], ["Al", 0.5208, 0.2004, 0.7788], ["O", 0.7804, 0.0008, 0.7704], ["O", 0.2685, 0.3829, 0.9104], ["Al", 0.2187, 0.4962, 0.9341], ["O", 0.4906, 0.9764, 0.963], ["O", 0.1544, 0.8274, 0.6687], ["O", 0.6649, 0.0625, 0.7188], ["Zr", 0.6998, 0.6845, 0.6987], ["O", 0.6928, 0.8539, 0.6707], ["O", 0.8346, 0.6578, 0.9631], ["Al", 0.7351, 0.135, 0.7554], ["O", 0.9954, 0.5079, 0.9644], ["Zr", 0.7237, 0.4265, 0.8373], ["O", 0.7378, 0.8222, 0.8608], ["Al", 0.299, 0.7267, 0.7528], ["O", 0.4519, 0.7614, 0.7752], ["O", 0.6124, 0.3676, 0.7971], ["O", 0.6509, 0.3202, 0.67], ["Zr", 0.4326, 0.0689, 0.8779], ["Al", 0.0483, 0.6951, 0.8045], ["O", 0.1918, 0.3349, 0.6694], ["O", 0.5667, 0.4575, 0.8559], ["O", 0.3063, 0.6548, 0.6702], ["Al", 0.9167, 0.9456, 0.8861], ["O", 0.144, 0.4375, 0.7933], ["Al", 0.7035, 0.6359, 0.881], ["O", 0.6653, 0.8076, 0.9625], ["O", 0.3011, 0.0494, 0.8443], ["O", 0.8072, 0.784, 0.9102], ["O", 0.0135, 0.0202, 0.6695], ["O", 0.3855, 0.2345, 0.8947], ["Zr", 0.8764, 0.4832, 0.9275], ["O", 0.5327, 0.51, 0.9601], ["O", 0.03, 0.6764, 0.9085], ["O", 0.6975, 0.5083, 0.9126], ["Zr", 0.3613, 0.7648, 0.8199], ["O", 0.3783, 0.8537, 0.863], ["O", 0.211, 0.7449, 0.785], ["Zr", 0.3417, 0.5178, 0.698], ["O", 0.628, 0.1192, 0.7888], ["O", 0.3231, 0.664, 0.9617], ["Al", 0.9493, 0.0265, 0.7522], ["O", 0.5666, 0.9214, 0.9128], ["O", 0.04, 0.423, 0.914], ["Al", 0.6939, 0.1012, 0.8257], ["O", 0.7981, 0.8778, 0.7243], ["O", 0.9924, 0.9724, 0.8475], ["O", 0.0179, 0.0385, 0.963], ["O", 0.3876, 0.6199, 0.8447], ["O", 0.683, 0.3478, 0.9627], ["O", 0.9719, 0.1513, 0.722], ["Zr", 0.1307, 0.5991, 0.8779], ["O", 0.7046, 0.5995, 0.741], ["O", 0.0043, 0.5057, 0.6689], ["O", 0.1225, 0.4096, 0.8587]]}, "structure_after_r2scan": {"lattice_angstrom": [[9.228, 5.328, 0.0], [-9.228, 5.328, 0.0], [0.0, 0.0, 43.432]], "sites_fractional": [["Si", 0.9994, 0.498, 0.631], ["Si", 0.1651, 0.8338, 0.631], ["Si", 0.0019, 0.0025, 0.6314], ["Si", 0.1693, 0.3318, 0.6312], ["Si", 0.3286, 0.6658, 0.6316], ["Si", 0.3333, 0.1681, 0.6295], ["Si", 0.503, 0.5037, 0.6309], ["Si", 0.6721, 0.8382, 0.632], ["Si", 0.4982, 0.9993, 0.6306], ["Si", 0.6652, 0.3309, 0.6318], ["Si", 0.8355, 0.6662, 0.6309], ["Si", 0.8331, 0.1646, 0.6316], ["C", 0.1654, 0.6669, 0.6164], ["C", 0.3323, 0.9997, 0.6162], ["C", 0.1667, 0.1668, 0.6157], ["C", 0.3344, 0.5015, 0.6172], ["C", 0.5001, 0.8317, 0.6181], ["C", 0.5017, 0.3364, 0.6168], ["C", 0.669, 0.6693, 0.6171], ["C", 0.8351, 0.0006, 0.6163], ["C", 0.6667, 0.1662, 0.6167], ["C", 0.8324, 0.4979, 0.6172], ["C", 0.9997, 0.8344, 0.6168], ["C", 0.0015, 0.3324, 0.6175], ["Si", 0.1665, 0.6667, 0.5731], ["Si", 0.3328, 0.9996, 0.573], ["Si", 0.1661, 0.1665, 0.5728], ["Si", 0.3334, 0.5002, 0.5733], ["Si", 0.5001, 0.8327, 0.5737], ["Si", 0.5006, 0.3342, 0.5732], ["Si", 0.6671, 0.6674, 0.5733], ["Si", 0.8336, 0.9999, 0.5732], ["Si", 0.6668, 0.1667, 0.5733], ["Si", 0.8329, 0.4992, 0.5734], ["Si", 0.9999, 0.8337, 0.5733], ["Si", 0.0002, 0.3329, 0.5735], ["C", 0.1667, 0.5, 0.5586], ["C", 0.3333, 0.8333, 0.5586], ["C", 0.1667, 1.0, 0.5586], ["C", 0.3333, 0.3333, 0.5586], ["C", 0.5, 0.6667, 0.5586], ["C", 0.5, 0.1667, 0.5586], ["C", 0.6667, 0.5, 0.5586], ["C", 0.8333, 0.8333, 0.5586], ["C", 0.6667, 1.0, 0.5586], ["C", 0.8333, 0.3333, 0.5586], ["C", 0.0, 0.6667, 0.5586], ["C", 0.0, 0.1667, 0.5586], ["Si", 0.1667, 0.5, 0.515], ["Si", 0.3333, 0.8333, 0.515], ["Si", 0.1667, 1.0, 0.515], ["Si", 0.3333, 0.3333, 0.515], ["Si", 0.5, 0.6667, 0.515], ["Si", 0.5, 0.1667, 0.515], ["Si", 0.6667, 0.5, 0.515], ["Si", 0.8333, 0.8333, 0.515], ["Si", 0.6667, 1.0, 0.515], ["Si", 0.8333, 0.3333, 0.515], ["Si", 0.0, 0.6667, 0.515], ["Si", 0.0, 0.1667, 0.515], ["C", 0.1667, 0.6667, 0.5005], ["C", 0.3333, 0.0, 0.5005], ["C", 0.1667, 0.1667, 0.5005], ["C", 0.3333, 0.5, 0.5005], ["C", 0.5, 0.8333, 0.5005], ["C", 0.5, 0.3333, 0.5005], ["C", 0.6667, 0.6667, 0.5005], ["C", 0.8333, 0.0, 0.5005], ["C", 0.6667, 0.1667, 0.5005], ["C", 0.8333, 0.5, 0.5005], ["C", 0.0, 0.8333, 0.5005], ["C", 0.0, 0.3333, 0.5005], ["Si", 0.1667, 0.6667, 0.457], ["Si", 0.3333, 0.0, 0.457], ["Si", 0.1667, 0.1667, 0.457], ["Si", 0.3333, 0.5, 0.457], ["Si", 0.5, 0.8333, 0.457], ["Si", 0.5, 0.3333, 0.457], ["Si", 0.6667, 0.6667, 0.457], ["Si", 0.8333, 0.0, 0.457], ["Si", 0.6667, 0.1667, 0.457], ["Si", 0.8333, 0.5, 0.457], ["Si", 0.0, 0.8333, 0.457], ["Si", 0.0, 0.3333, 0.457], ["C", 1.0, 0.5, 0.4427], ["C", 0.1667, 0.8333, 0.4427], ["C", 0.0, 0.0, 0.4427], ["C", 0.1667, 0.3333, 0.4427], ["C", 0.3333, 0.6667, 0.4427], ["C", 0.3333, 0.1667, 0.4427], ["C", 0.5, 0.5, 0.4427], ["C", 0.6667, 0.8333, 0.4427], ["C", 0.5, 1.0, 0.4427], ["C", 0.6667, 0.3333, 0.4427], ["C", 0.8333, 0.6667, 0.4427], ["C", 0.8333, 0.1667, 0.4427], ["Si", 1.0, 0.5, 0.3991], ["Si", 0.1667, 0.8333, 0.3991], ["Si", 0.0, 0.0, 0.3991], ["Si", 0.1667, 0.3333, 0.3991], ["Si", 0.3333, 0.6667, 0.3991], ["Si", 0.3333, 0.1667, 0.3991], ["Si", 0.5, 0.5, 0.3991], ["Si", 0.6667, 0.8333, 0.3991], ["Si", 0.5, 1.0, 0.3991], ["Si", 0.6667, 0.3333, 0.3991], ["Si", 0.8333, 0.6667, 0.3991], ["Si", 0.8333, 0.1667, 0.3991], ["C", 0.1667, 0.6667, 0.3846], ["C", 0.3333, 0.0, 0.3846], ["C", 0.1667, 0.1667, 0.3846], ["C", 0.3333, 0.5, 0.3846], ["C", 0.5, 0.8333, 0.3846], ["C", 0.5, 0.3333, 0.3846], ["C", 0.6667, 0.6667, 0.3846], ["C", 0.8333, 0.0, 0.3846], ["C", 0.6667, 0.1667, 0.3846], ["C", 0.8333, 0.5, 0.3846], ["C", 0.0, 0.8333, 0.3846], ["C", 0.0, 0.3333, 0.3846], ["H", 0.1667, 0.6667, 0.3599], ["H", 0.3333, 0.0, 0.3599], ["H", 0.1667, 0.1667, 0.3599], ["H", 0.3333, 0.5, 0.3599], ["H", 0.5, 0.8333, 0.3599], ["H", 0.5, 0.3333, 0.3599], ["H", 0.6667, 0.6667, 0.3599], ["H", 0.8333, 0.0, 0.3599], ["H", 0.6667, 0.1667, 0.3599], ["H", 0.8333, 0.5, 0.3599], ["H", 0.0, 0.8333, 0.3599], ["H", 0.0, 0.3333, 0.3599], ["Si", 0.9998, 0.5005, 0.0015], ["Si", 0.1626, 0.8322, 0.9996], ["Si", 0.0012, 0.0051, 0.9995], ["Si", 0.1644, 0.3337, 0.0], ["Si", 0.3316, 0.6651, 1.0], ["Si", 0.3317, 0.1695, 0.9994], ["Si", 0.5057, 0.5017, 0.9987], ["Si", 0.6673, 0.8284, 0.9995], ["Si", 0.4948, 0.994, 0.0008], ["Si", 0.6704, 0.3351, 0.0009], ["Si", 0.8357, 0.665, 0.0007], ["Si", 0.8255, 0.1618, 0.9978], ["C", 0.1673, 0.6676, 0.0147], ["C", 0.3308, 0.0006, 0.0134], ["C", 0.1677, 0.1695, 0.0146], ["C", 0.3352, 0.4997, 0.0131], ["C", 0.4995, 0.8302, 0.0142], ["C", 0.5008, 0.3334, 0.0136], ["C", 0.6681, 0.6646, 0.015], ["C", 0.8315, 0.9996, 0.0133], ["C", 0.6625, 0.1638, 0.014], ["C", 0.8344, 0.4996, 0.0158], ["C", 0.9992, 0.8356, 0.014], ["C", 0.9956, 0.3296, 0.0135], ["Si", 0.1669, 0.6671, 0.058], ["Si", 0.3327, 0.0003, 0.0576], ["Si", 0.1669, 0.1672, 0.0579], ["Si", 0.3341, 0.5001, 0.0574], ["Si", 0.4999, 0.8324, 0.0578], ["Si", 0.5, 0.3335, 0.0577], ["Si", 0.6667, 0.6661, 0.058], ["Si", 0.833, 0.0, 0.0573], ["Si", 0.666, 0.166, 0.0578], ["Si", 0.8334, 0.5, 0.0585], ["Si", 0.9996, 0.8339, 0.0577], ["Si", 0.9985, 0.3317, 0.0575], ["C", 0.1667, 0.5, 0.0723], ["C", 0.3333, 0.8333, 0.0723], ["C", 0.1667, 1.0, 0.0723], ["C", 0.3333, 0.3333, 0.0723], ["C", 0.5, 0.6667, 0.0723], ["C", 0.5, 0.1667, 0.0723], ["C", 0.6667, 0.5, 0.0723], ["C", 0.8333, 0.8333, 0.0723], ["C", 0.6667, 1.0, 0.0723], ["C", 0.8333, 0.3333, 0.0723], ["C", 0.0, 0.6667, 0.0723], ["C", 0.0, 0.1667, 0.0723], ["Si", 0.1667, 0.5, 0.1159], ["Si", 0.3333, 0.8333, 0.1159], ["Si", 0.1667, 1.0, 0.1159], ["Si", 0.3333, 0.3333, 0.1159], ["Si", 0.5, 0.6667, 0.1159], ["Si", 0.5, 0.1667, 0.1159], ["Si", 0.6667, 0.5, 0.1159], ["Si", 0.8333, 0.8333, 0.1159], ["Si", 0.6667, 1.0, 0.1159], ["Si", 0.8333, 0.3333, 0.1159], ["Si", 0.0, 0.6667, 0.1159], ["Si", 0.0, 0.1667, 0.1159], ["C", 0.1667, 0.6667, 0.1305], ["C", 0.3333, 0.0, 0.1305], ["C", 0.1667, 0.1667, 0.1305], ["C", 0.3333, 0.5, 0.1305], ["C", 0.5, 0.8333, 0.1305], ["C", 0.5, 0.3333, 0.1305], ["C", 0.6667, 0.6667, 0.1305], ["C", 0.8333, 0.0, 0.1305], ["C", 0.6667, 0.1667, 0.1305], ["C", 0.8333, 0.5, 0.1305], ["C", 0.0, 0.8333, 0.1305], ["C", 0.0, 0.3333, 0.1305], ["Si", 0.1667, 0.6667, 0.1739], ["Si", 0.3333, 0.0, 0.1739], ["Si", 0.1667, 0.1667, 0.1739], ["Si", 0.3333, 0.5, 0.1739], ["Si", 0.5, 0.8333, 0.1739], ["Si", 0.5, 0.3333, 0.1739], ["Si", 0.6667, 0.6667, 0.1739], ["Si", 0.8333, 0.0, 0.1739], ["Si", 0.6667, 0.1667, 0.1739], ["Si", 0.8333, 0.5, 0.1739], ["Si", 0.0, 0.8333, 0.1739], ["Si", 0.0, 0.3333, 0.1739], ["C", 1.0, 0.5, 0.1883], ["C", 0.1667, 0.8333, 0.1883], ["C", 0.0, 0.0, 0.1883], ["C", 0.1667, 0.3333, 0.1883], ["C", 0.3333, 0.6667, 0.1883], ["C", 0.3333, 0.1667, 0.1883], ["C", 0.5, 0.5, 0.1883], ["C", 0.6667, 0.8333, 0.1883], ["C", 0.5, 1.0, 0.1883], ["C", 0.6667, 0.3333, 0.1883], ["C", 0.8333, 0.6667, 0.1883], ["C", 0.8333, 0.1667, 0.1883], ["Si", 1.0, 0.5, 0.2319], ["Si", 0.1667, 0.8333, 0.2319], ["Si", 0.0, 0.0, 0.2319], ["Si", 0.1667, 0.3333, 0.2319], ["Si", 0.3333, 0.6667, 0.2319], ["Si", 0.3333, 0.1667, 0.2319], ["Si", 0.5, 0.5, 0.2319], ["Si", 0.6667, 0.8333, 0.2319], ["Si", 0.5, 1.0, 0.2319], ["Si", 0.6667, 0.3333, 0.2319], ["Si", 0.8333, 0.6667, 0.2319], ["Si", 0.8333, 0.1667, 0.2319], ["C", 0.1667, 0.6667, 0.2464], ["C", 0.3333, 0.0, 0.2464], ["C", 0.1667, 0.1667, 0.2464], ["C", 0.3333, 0.5, 0.2464], ["C", 0.5, 0.8333, 0.2464], ["C", 0.5, 0.3333, 0.2464], ["C", 0.6667, 0.6667, 0.2464], ["C", 0.8333, 0.0, 0.2464], ["C", 0.6667, 0.1667, 0.2464], ["C", 0.8333, 0.5, 0.2464], ["C", 0.0, 0.8333, 0.2464], ["C", 0.0, 0.3333, 0.2464], ["H", 0.1667, 0.6667, 0.271], ["H", 0.3333, 0.0, 0.271], ["H", 0.1667, 0.1667, 0.271], ["H", 0.3333, 0.5, 0.271], ["H", 0.5, 0.8333, 0.271], ["H", 0.5, 0.3333, 0.271], ["H", 0.6667, 0.6667, 0.271], ["H", 0.8333, 0.0, 0.271], ["H", 0.6667, 0.1667, 0.271], ["H", 0.8333, 0.5, 0.271], ["H", 0.0, 0.8333, 0.271], ["H", 0.0, 0.3333, 0.271], ["O", 0.5964, 0.1853, 0.9154], ["Zr", 0.1665, 0.0563, 0.8165], ["O", 0.8286, 0.1517, 0.6684], ["O", 0.5268, 0.6084, 0.8938], ["Zr", 0.11, 0.6626, 0.6972], ["O", 0.0907, 0.986, 0.7378], ["O", 0.3327, 0.1897, 0.9607], ["O", 0.2559, 0.3352, 0.7264], ["O", 0.2062, 0.557, 0.7296], ["O", 0.0837, 0.9718, 0.9074], ["O", 0.8759, 0.4094, 0.8739], ["Zr", 0.791, 0.4693, 0.7566], ["O", 0.0606, 0.1518, 0.7838], ["O", 0.1434, 0.6869, 0.8386], ["Zr", 0.5461, 0.7923, 0.8739], ["Zr", 0.0886, 0.3416, 0.7523], ["O", 0.9614, 0.5948, 0.7309], ["O", 0.2243, 0.2615, 0.8348], ["O", 0.5112, 0.5252, 0.6698], ["Al", 0.7974, 0.0218, 0.6966], ["O", 0.2725, 0.8369, 0.7298], ["O", 0.8864, 0.5275, 0.8001], ["O", 0.0208, 0.8354, 0.8034], ["Al", 0.7016, 0.681, 0.9433], ["O", 0.3531, 0.1172, 0.7187], ["O", 0.3324, 0.1731, 0.6668], ["Al", 0.2501, 0.9801, 0.7446], ["Al", 0.0776, 0.2906, 0.8212], ["O", 0.3065, 0.913, 0.913], ["O", 0.7961, 0.1499, 0.9602], ["Zr", 0.542, 0.1522, 0.6981], ["O", 0.6209, 0.1811, 0.849], ["Al", 0.857, 0.7963, 0.8288], ["Zr", 0.5164, 0.3212, 0.9321], ["O", 0.8834, 0.3094, 0.7557], ["Al", 0.639, 0.0697, 0.9377], ["O", 0.7296, 0.7329, 0.7987], ["O", 0.8293, 0.6385, 0.8517], ["O", 0.4896, 0.9983, 0.668], ["Al", 0.124, 0.846, 0.9243], ["O", 0.1578, 0.8284, 0.9625], ["Zr", 0.1454, 0.1662, 0.9287], ["O", 0.6183, 0.2645, 0.7426], ["Zr", 0.6484, 0.7672, 0.7628], ["O", 0.9569, 0.125, 0.8967], ["O", 0.3313, 0.0691, 0.7804], ["Zr", 0.1795, 0.1466, 0.6984], ["O", 0.5928, 0.9033, 0.8292], ["O", 0.8319, 0.6632, 0.6688], ["O", 0.283, 0.6478, 0.9072], ["Al", 0.3786, 0.8135, 0.9333], ["O", 0.8858, 0.1933, 0.8366], ["O", 0.1645, 0.3412, 0.9619], ["O", 0.5114, 0.6556, 0.7225], ["Zr", 0.3595, 0.4213, 0.8671], ["Al", 0.9509, 0.2772, 0.8777], ["Al", 0.5217, 0.1936, 0.7785], ["O", 0.7817, 0.9928, 0.7701], ["O", 0.262, 0.3794, 0.9098], ["Al", 0.2067, 0.4873, 0.934], ["O", 0.4863, 0.972, 0.9626], ["O", 0.1546, 0.8241, 0.6687], ["O", 0.6668, 0.0568, 0.7189], ["Zr", 0.6997, 0.6783, 0.6982], ["O", 0.6937, 0.8494, 0.6706], ["O", 0.8326, 0.653, 0.963], ["Al", 0.7375, 0.1271, 0.7555], ["O", 0.0002, 0.5053, 0.9642], ["Zr", 0.7214, 0.4189, 0.8375], ["O", 0.7409, 0.8165, 0.8605], ["Al", 0.2984, 0.7175, 0.7527], ["O", 0.4523, 0.7535, 0.775], ["O", 0.6127, 0.3592, 0.7974], ["O", 0.6511, 0.3175, 0.6698], ["Zr", 0.4317, 0.0634, 0.8777], ["Al", 0.0513, 0.6887, 0.8051], ["O", 0.1914, 0.3319, 0.6692], ["O", 0.5608, 0.4454, 0.8563], ["O", 0.3051, 0.6503, 0.6701], ["Al", 0.9174, 0.939, 0.8862], ["O", 0.1428, 0.4274, 0.7931], ["Al", 0.7013, 0.628, 0.8814], ["O", 0.6664, 0.807, 0.9625], ["O", 0.3054, 0.0519, 0.8441], ["O", 0.8041, 0.7763, 0.9103], ["O", 0.0121, 0.0177, 0.6693], ["O", 0.3729, 0.223, 0.8977], ["Zr", 0.8709, 0.4736, 0.9288], ["O", 0.5329, 0.5075, 0.9602], ["O", 0.0196, 0.6662, 0.9089], ["O", 0.6942, 0.4991, 0.9122], ["Zr", 0.3661, 0.7619, 0.8194], ["O", 0.3969, 0.8639, 0.8615], ["O", 0.2105, 0.7323, 0.7851], ["Zr", 0.3412, 0.5126, 0.6975], ["O", 0.6282, 0.1114, 0.7884], ["O", 0.3222, 0.6592, 0.9612], ["Al", 0.9504, 0.0181, 0.7518], ["O", 0.5618, 0.9109, 0.9131], ["O", 0.026, 0.4074, 0.9141], ["Al", 0.6943, 0.0926, 0.8253], ["O", 0.7992, 0.8713, 0.724], ["O", 0.9947, 0.9642, 0.8476], ["O", 0.0208, 0.035, 0.9625], ["O", 0.3904, 0.6171, 0.8446], ["O", 0.6834, 0.3451, 0.9628], ["O", 0.9723, 0.1447, 0.7222], ["Zr", 0.1112, 0.5833, 0.8774], ["O", 0.706, 0.5937, 0.7406], ["O", 0.0025, 0.5025, 0.6686], ["O", 0.119, 0.4024, 0.8584]]}, "definitions": "The barrier for holes is the channel's valence edge less the insulator's, and that for electrons is the insulator's conduction edge less the channel's. By our own rule, the glass's valence edge passes over one filled level for every 20 anions, which in oxides usually puts it 0.2 to 0.7 eV under the highest, and with nitrogen can put it further. Its conduction edge passes over up to as many empty levels that are spread over fewer than ten atoms.", "run_times": ["r²SCAN and HSE06 on the channel's crystal (8 atoms): 8 s on 16 vCPUs (Intel Xeon).", "melt, quench and vibrations of the glass with PET-MAD, 6 runs (110 atoms): 1,083 to 4,447 s each on 4 vCPUs (AMD EPYC, Intel Xeon).", "r²SCAN relaxation of the glass in the DFT code, 6 runs (110 atoms): 102 to 348 s each on 16 vCPUs (AMD EPYC, Intel Xeon).", "levels of the glass in the DFT code, once with HSE06 and twice with dielectric-dependent PBE0, 6 runs (110 atoms): 188 to 1,112 s each on 16 vCPUs (AMD EPYC, Intel Xeon).", "melt and quench of the insulator on the channel with PET-MAD, 10 runs (279 atoms): 1,060 to 5,962 s each on 16 vCPUs (AMD EPYC, Intel Xeon).", "r²SCAN relaxation of the stack in the DFT code, 10 runs (375 atoms): 129 to 354 s each on 16 vCPUs (AMD EPYC, Intel Xeon)."]}